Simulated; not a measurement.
{"material": "Ag(111) on OsO₂(101) (rutile structure)", "family": "metal films on metallic oxides", "design": {"metal": "Ag(111)", "substrate": "OsO2(101)"}, "interface": "Ag(111) on OsO₂(101) (rutile structure)", "metal_structure": "fcc", "model": "A clean film on a clean face, at 0 K. It is strained to a common cell with at least six of its atoms to a layer, and never to a smaller one or a multiple of that, even where the two lattices match, so it usually meets the face at many different sites. The work of adhesion is the work to part them, or twice the metal's surface energy if that is less. The contact angle follows from it by the Young–Dupré equation.", "method": "r²SCAN+rVV10 with PAW at 450 eV, in the DFT code. The learned potential PET-MAD searched for the face's reconstruction and the film's placing, and DFT relaxed the lowest that it found, with the ceramic's lower half held and the film's outer layers rigid. There is no dipole correction. Each material's crystal and surface energy, and an insulator's band edges, were calculated once beforehand, and aren't among this design's timed runs.", "check_against_measurements": {"summary": "No measurement of wetting was found for these crystals, so the values are unchecked. On insulating oxides and halides, the same method's changes were 0.73 J/m² off, against 0.84 for predicting none.", "properties": {}}, "known_limit": "There is no Hubbard U, and no spin unless the metal is a magnet, so the oxide's metal ions at the cut face may be poorly described.", "work_of_adhesion_J_per_m2": 1.32, "work_to_part_J_per_m2": 1.32, "work_to_part_before_sides_relax_J_per_m2": 1.52, "work_to_part_by_PET_MAD_J_per_m2": 0.76, "given_back_as_sides_relax_J_per_m2": {"film": 0.06, "ceramic": 0.13}, "contact_angle_degrees": 86, "metal_surface_energy_J_per_m2": 1.24, "ceramic_surface_energy_mean_of_both_faces_J_per_m2": 1.96, "first_layer_above_highest_ceramic_atom_angstrom": 2.02, "first_layer_to_nearest_ceramic_atom": {"Ag–O": {"least_angstrom": 2.25, "mean_angstrom": 2.53, "film_atoms": 13, "film_atoms_near_the_least": 10, "near_means_within_angstrom": 0.35}, "Ag–Os": {"least_angstrom": 2.82, "mean_angstrom": 3.04, "film_atoms": 13, "film_atoms_near_the_least": 11, "near_means_within_angstrom": 0.35}}, "in_the_top_angstrom_of_a_cell_of_the_bare_face": "2 O and 2 Os", "area_angstrom2": 97.6, "film_principal_strains": [0.0545, -0.0102], "angle_as_laid_between_film_shortest_in_plane_bond_and_face_shortest_repeat_degrees": 17.1, "k_mesh": [3, 3, 1], "crystals": ["OsO₂ is indexed in P42/mnm, with a = 4.453 Å, c = 3.190 Å, as DFT relaxed it. It started from the Crystallography Open Database's entry 9007542, which PET-MAD relaxed first."], "structure_relaxed_by_PET_MAD": {"cell_angstrom": [[-5.478, 8.906, 0.0], [-5.478, -8.906, 0.0], [0.0, 0.0, 29.231]], "elements": ["O", "O", "O", "O", "O", "O", "O", "O", "Os", "Os", "Os", "Os", "Os", "Os", "Os", "Os", "O", "O", "O", "O", "O", "O", "O", "O", "O", "O", "O", "O", "O", "O", "O", "O", "Os", "Os", "Os", "Os", "Os", "Os", "Os", "Os", "O", "O", "O", "O", "O", "O", "O", "O", "O", "O", "O", "O", "O", "O", "O", "O", "Os", "Os", "Os", "Os", "Os", "Os", "Os", "Os", "O", "O", "O", "O", "O", "O", "O", "O", "O", "O", "O", "O", "O", "O", "O", "O", "Os", "Os", "Os", "Os", "Os", "Os", "Os", "Os", "O", "O", "O", "O", "O", "O", "O", "O", "Ag", "Ag", "Ag", "Ag", "Ag", "Ag", "Ag", "Ag", "Ag", "Ag", "Ag", "Ag", "Ag", "Ag", "Ag", "Ag", "Ag", "Ag", "Ag", "Ag", "Ag", "Ag", "Ag", "Ag", "Ag", "Ag", "Ag", "Ag", "Ag", "Ag", "Ag", "Ag", "Ag", "Ag", "Ag", "Ag", "Ag", "Ag", "Ag", "Ag", "Ag", "Ag", "Ag", "Ag", "Ag", "Ag", "Ag", "Ag", "Ag", "Ag", "Ag", "Ag"], "positions_angstrom": [[-4.858, 7.581, 5.5], [-4.858, 3.128, 5.5], [-4.858, -5.778, 5.5], [-4.858, -1.325, 5.5], [-7.597, -0.902, 5.5], [-7.597, -5.355, 5.5], [-7.597, 3.552, 5.5], [-2.119, -0.902, 5.5], [-3.634, 4.35, 6.219], [-3.634, -0.103, 6.219], [-9.112, -0.103, 6.219], [-3.634, -4.556, 6.219], [-6.373, -2.124, 6.219], [-6.373, -6.577, 6.219], [-6.373, 2.33, 6.219], [-6.373, 6.783, 6.219], [-8.036, -3.11, 7.008], [-2.558, 1.344, 7.008], [-8.036, 1.344, 7.008], [-2.558, -3.11, 7.008], [-5.298, 5.336, 7.008], [-5.298, 0.883, 7.008], [-5.298, -8.023, 7.008], [-5.298, -3.57, 7.008], [-6.698, -1.38, 8.004], [-6.698, -5.833, 8.004], [-6.698, 3.073, 8.004], [-1.22, -1.38, 8.004], [-9.437, -0.847, 8.004], [-3.959, 3.607, 8.004], [-3.959, -5.3, 8.004], [-3.959, -0.847, 8.004], [-5.571, -4.443, 8.779], [-0.093, 0.011, 8.779], [-5.571, 0.011, 8.779], [-5.571, 4.464, 8.779], [-8.31, -2.237, 8.779], [-2.832, 2.216, 8.779], [-8.31, 2.216, 8.779], [-2.832, -2.237, 8.779], [-4.458, 5.826, 9.588], [-4.458, 1.373, 9.588], [-9.936, 1.373, 9.588], [-4.458, -3.08, 9.588], [-7.197, -3.599, 9.588], [-1.719, 0.854, 9.588], [-7.197, 0.854, 9.588], [-7.197, 5.307, 9.588], [-8.511, -1.377, 10.577], [-3.03, 3.075, 10.58], [-8.51, 3.071, 10.579], [-3.037, -1.377, 10.574], [-5.775, -0.846, 10.576], [-5.772, -5.3, 10.579], [-5.776, 3.607, 10.577], [-5.775, 8.054, 10.576], [-7.388, -4.456, 11.399], [-1.916, -0.004, 11.385], [-7.393, -0.002, 11.391], [-7.394, 4.45, 11.394], [-4.65, 6.687, 11.397], [-4.654, 2.235, 11.389], [-4.652, -6.677, 11.391], [-4.657, -2.218, 11.39], [-6.281, -3.043, 12.156], [-6.276, -7.511, 12.127], [-6.277, 1.406, 12.15], [-6.268, 5.85, 12.162], [-3.528, 5.29, 12.16], [-3.538, 0.831, 12.152], [-9.018, 0.819, 12.156], [-3.54, -3.623, 12.129], [-4.86, 7.526, 13.18], [-4.871, 3.102, 13.151], [-4.867, -5.82, 13.16], [-4.868, -1.361, 13.159], [-7.604, -0.863, 13.157], [-2.124, 3.594, 13.177], [-7.62, 3.595, 13.166], [-2.132, -0.853, 13.151], [-3.784, 4.494, 13.978], [-3.75, 0.032, 13.984], [-9.219, 0.021, 14.001], [-3.782, -4.424, 13.992], [-6.502, -2.25, 14.0], [-6.496, -6.714, 13.984], [-6.493, 2.207, 13.993], [-6.516, 6.657, 13.982], [-8.066, -3.093, 14.654], [-2.563, 1.359, 14.654], [-8.027, 1.354, 14.618], [-2.589, -3.09, 14.588], [-5.344, 5.298, 14.678], [-5.283, 0.903, 14.64], [-5.293, -8.025, 14.596], [-5.328, -3.59, 14.602], [-15.068, 2.086, 16.711], [-13.105, -0.118, 16.643], [-10.93, -2.027, 16.666], [-14.178, 4.717, 16.785], [-16.018, -0.779, 16.54], [-13.826, -2.79, 16.833], [-17.2, 3.946, 16.545], [-16.753, -3.45, 16.854], [-14.656, -5.51, 16.626], [-18.088, 1.33, 16.839], [-12.075, 2.774, 16.73], [-15.577, -8.271, 16.827], [-18.965, -1.334, 16.497], [-15.573, 3.701, 19.02], [-13.443, 1.633, 19.017], [-11.408, -0.434, 19.047], [-14.727, 6.454, 18.997], [-16.376, 0.949, 19.023], [-14.346, -1.096, 19.017], [-12.15, -3.182, 19.03], [-17.295, -1.746, 18.987], [-15.126, -3.855, 19.089], [-13.026, -5.877, 19.03], [-18.083, -4.524, 19.1], [-15.964, -6.582, 19.06], [-19.375, 0.255, 19.058], [-16.024, 5.355, 21.378], [-13.917, 3.3, 21.378], [-11.81, 1.245, 21.378], [-9.704, -0.811, 21.378], [-16.867, 2.615, 21.378], [-14.76, 0.56, 21.378], [-12.653, -1.496, 21.378], [-17.71, -0.126, 21.378], [-15.603, -2.181, 21.378], [-13.496, -4.236, 21.378], [-18.553, -2.866, 21.378], [-16.446, -4.921, 21.378], [-14.339, -6.977, 21.378], [-15.182, 2.158, 23.731], [-13.075, 0.103, 23.731], [-10.968, -1.953, 23.731], [-14.339, 4.898, 23.731], [-16.024, -0.582, 23.731], [-13.917, -2.638, 23.731], [-17.288, 4.213, 23.731], [-16.867, -3.323, 23.731], [-14.76, -5.378, 23.731], [-18.131, 1.473, 23.731], [-12.232, 2.843, 23.731], [-15.603, -8.118, 23.731], [-18.974, -1.268, 23.731]]}, "structure_relaxed_by_DFT": {"cell_angstrom": [[-5.478, 8.906, 0.0], [-5.478, -8.906, 0.0], [0.0, 0.0, 29.231]], "elements": ["O", "O", "O", "O", "O", "O", "O", "O", "Os", "Os", "Os", "Os", "Os", "Os", "Os", "Os", "O", "O", "O", "O", "O", "O", "O", "O", "O", "O", "O", "O", "O", "O", "O", "O", "Os", "Os", "Os", "Os", "Os", "Os", "Os", "Os", "O", "O", "O", "O", "O", "O", "O", "O", "O", "O", "O", "O", "O", "O", "O", "O", "Os", "Os", "Os", "Os", "Os", "Os", "Os", "Os", "O", "O", "O", "O", "O", "O", "O", "O", "O", "O", "O", "O", "O", "O", "O", "O", "Os", "Os", "Os", "Os", "Os", "Os", "Os", "Os", "O", "O", "O", "O", "O", "O", "O", "O", "Ag", "Ag", "Ag", "Ag", "Ag", "Ag", "Ag", "Ag", "Ag", "Ag", "Ag", "Ag", "Ag", "Ag", "Ag", "Ag", "Ag", "Ag", "Ag", "Ag", "Ag", "Ag", "Ag", "Ag", "Ag", "Ag", "Ag", "Ag", "Ag", "Ag", "Ag", "Ag", "Ag", "Ag", "Ag", "Ag", "Ag", "Ag", "Ag", "Ag", "Ag", "Ag", "Ag", "Ag", "Ag", "Ag", "Ag", "Ag", "Ag", "Ag", "Ag", "Ag"], "positions_angstrom": [[-4.858, 7.581, 5.5], [-4.858, 3.128, 5.5], [-4.858, -5.778, 5.5], [-4.858, -1.325, 5.5], [-7.597, -0.902, 5.5], [-7.597, -5.355, 5.5], [-7.597, 3.552, 5.5], [-2.119, -0.902, 5.5], [-3.634, 4.35, 6.219], [-3.634, -0.103, 6.219], [-9.112, -0.103, 6.219], [-3.634, -4.556, 6.219], [-6.373, -2.124, 6.219], [-6.373, -6.577, 6.219], [-6.373, 2.33, 6.219], [-6.373, 6.783, 6.219], [-8.036, -3.11, 7.008], [-2.558, 1.344, 7.008], [-8.036, 1.344, 7.008], [-2.558, -3.11, 7.008], [-5.298, 5.336, 7.008], [-5.298, 0.883, 7.008], [-5.298, -8.023, 7.008], [-5.298, -3.57, 7.008], [-6.698, -1.38, 8.004], [-6.698, -5.833, 8.004], [-6.698, 3.073, 8.004], [-1.22, -1.38, 8.004], [-9.437, -0.847, 8.004], [-3.959, 3.607, 8.004], [-3.959, -5.3, 8.004], [-3.959, -0.847, 8.004], [-5.571, -4.443, 8.779], [-0.093, 0.011, 8.779], [-5.571, 0.011, 8.779], [-5.571, 4.464, 8.779], [-8.31, -2.237, 8.779], [-2.832, 2.216, 8.779], [-8.31, 2.216, 8.779], [-2.832, -2.237, 8.779], [-4.458, 5.826, 9.588], [-4.458, 1.373, 9.588], [-9.936, 1.373, 9.588], [-4.458, -3.08, 9.588], [-7.197, -3.599, 9.588], [-1.719, 0.854, 9.588], [-7.197, 0.854, 9.588], [-7.197, 5.307, 9.588], [-8.53, -1.375, 10.581], [-3.054, 3.076, 10.581], [-8.529, 3.074, 10.58], [-3.056, -1.377, 10.579], [-5.792, -0.846, 10.58], [-5.792, -5.302, 10.581], [-5.792, 3.606, 10.58], [-5.794, 8.056, 10.58], [-7.42, -4.455, 11.394], [-1.946, -0.001, 11.388], [-7.418, -0.002, 11.394], [-7.42, 4.45, 11.389], [-4.679, 6.687, 11.394], [-4.683, 2.232, 11.391], [-4.679, -6.68, 11.388], [-4.686, -2.221, 11.393], [-6.32, -3.053, 12.149], [-6.304, -7.519, 12.129], [-6.308, 1.395, 12.153], [-6.302, 5.847, 12.151], [-3.566, 5.294, 12.154], [-3.57, 0.84, 12.145], [-9.049, 0.828, 12.15], [-3.572, -3.622, 12.125], [-4.931, 7.526, 13.182], [-4.938, 3.092, 13.161], [-4.939, -5.832, 13.161], [-4.936, -1.365, 13.166], [-7.664, -0.849, 13.171], [-2.196, 3.595, 13.17], [-7.682, 3.602, 13.166], [-2.202, -0.842, 13.162], [-3.858, 4.493, 13.975], [-3.838, 0.032, 13.99], [-9.307, 0.024, 13.997], [-3.854, -4.431, 13.977], [-6.575, -2.243, 14.005], [-6.587, -6.717, 13.972], [-6.578, 2.209, 13.997], [-6.599, 6.657, 13.972], [-8.127, -3.114, 14.637], [-2.638, 1.345, 14.638], [-8.109, 1.342, 14.621], [-2.659, -3.106, 14.582], [-5.408, 5.324, 14.657], [-5.36, 0.916, 14.642], [-5.377, -8.017, 14.606], [-5.38, -3.566, 14.59], [-15.107, 2.062, 16.684], [-13.116, -0.119, 16.604], [-10.93, -2.026, 16.641], [-14.21, 4.69, 16.769], [-16.054, -0.79, 16.526], [-13.837, -2.782, 16.795], [-17.219, 3.946, 16.509], [-16.783, -3.474, 16.819], [-14.68, -5.52, 16.599], [-18.113, 1.323, 16.813], [-12.109, 2.747, 16.731], [-15.588, -8.272, 16.804], [-18.986, -1.346, 16.495], [-15.605, 3.684, 18.968], [-13.471, 1.621, 18.961], [-11.437, -0.435, 18.983], [-14.751, 6.44, 18.939], [-16.402, 0.936, 18.967], [-14.366, -1.097, 18.956], [-12.163, -3.188, 18.964], [-17.314, -1.761, 18.931], [-15.135, -3.86, 19.019], [-13.047, -5.878, 18.966], [-18.104, -4.532, 19.042], [-15.98, -6.583, 19.001], [-19.391, 0.239, 19.004], [-16.035, 5.344, 21.28], [-13.928, 3.289, 21.28], [-11.821, 1.234, 21.28], [-9.714, -0.822, 21.28], [-16.878, 2.604, 21.28], [-14.771, 0.549, 21.28], [-12.664, -1.507, 21.28], [-17.72, -0.136, 21.28], [-15.614, -2.192, 21.28], [-13.507, -4.247, 21.28], [-18.563, -2.877, 21.28], [-16.456, -4.932, 21.28], [-14.349, -6.988, 21.28], [-15.192, 2.147, 23.633], [-13.085, 0.092, 23.633], [-10.978, -1.963, 23.633], [-14.349, 4.888, 23.633], [-16.035, -0.593, 23.633], [-13.928, -2.648, 23.633], [-17.299, 4.203, 23.633], [-16.878, -3.334, 23.633], [-14.771, -5.389, 23.633], [-18.142, 1.462, 23.633], [-12.242, 2.832, 23.633], [-15.614, -8.129, 23.633], [-18.985, -1.278, 23.633]]}, "run_times": ["search of a film's placings with PET-MAD (148 atoms): 78 s on 16 vCPUs (AMD EPYC).", "r²SCAN+rVV10 relaxation of a slab, 5 runs (52 to 148 atoms): 52 to 468 s each on 16 vCPUs (AMD EPYC)."]}